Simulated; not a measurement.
{"formula": "SrLa2Se4", "space_group": "I-42d", "property": "electric field gradients and quadrupole couplings", "method": {"name": "r²SCAN+rVV10", "program": "dft", "known_error": "In our tests on 74 crystals, 83 quadrupole couplings of various elements lay typically 10% from the measured ones, and within 25% four times in five, though small ones can be far off."}, "notes": ["The gradients are for atoms at rest. Vzz is the tensor's principal value of largest size. A coupling is the size of eQVzz/h, for the isotope's tabulated quadrupole moment Q (Stone, IAEA, INDC(NDS)-0833, 2021).", "The remaining notes are on the crystal's structure and ground state.", "The gap in r²SCAN+rVV10 is typically 20 to 30% too narrow, by our tests."], "caution": "The crystal's structure or ground state is in some doubt; see the notes after the results.", "structure": {"cell": {"a": 9.128, "c": 9.099}, "sites": [["Sr", "4a", 0, 0, 0], ["La", "8d", 0.3712, 0.25, 0.125], ["Se", "16e", 0.0751, 0.1743, 0.3056]], "relaxed_in": "r²SCAN+rVV10", "starting_structure": "a calculated one from the Materials Project"}, "values": {"sites": {"Sr": {"Vzz_1e21_V_per_m2": 2.37, "asymmetry": 0.0, "isotope": "87Sr", "quadrupole_coupling_size_MHz": 17.5, "highest_NQR_line_MHz": 2.91}, "La": {"Vzz_1e21_V_per_m2": 6.24, "asymmetry": 0.52, "Vzz_axis": "at right angles to c", "isotope": "139La", "quadrupole_coupling_size_MHz": 31.1, "highest_NQR_line_MHz": 6.47}, "Se": {"Vzz_1e21_V_per_m2": -3.26, "asymmetry": 0.74}}}, "ground_state": {"method": "r²SCAN+rVV10", "program": "dft", "energy_above_hull_meV_per_atom": 0, "magnetic_order": "none"}, "notes_on_the_results": {"notes": ["The remaining notes are on the crystal's structure and ground state.", "Learned potentials relaxed some other structures of this formula and put them higher, and DFT didn't calculate them, so one may still be lower."]}, "run_times": {"this_property": ["r²SCAN+rVV10 single point with electric field gradients (14 atoms, 5×5×5 k-mesh): 35 s on 4 vCPUs (AMD EPYC)."]}}